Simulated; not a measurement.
{"formula": "Rb3Cd2O4", "space_group": "C2/m", "property": "band gap", "method": {"name": "HSE06, without phonons or spin–orbit coupling", "program": "dft", "known_error": "We have no test on such magnets, and in our tests on 44 magnetic insulators of 3d metals HSE06 missed the measured gap by 0.7 eV on average."}, "notes": ["The least direct gap is taken within one spin.", "HSE06's band edges were sought on its k-mesh, at points where the ground state's bands lie at or near their edges, and where its own levels pointed to a narrower gap. So a place that symmetry doesn't fix is usually taken from those bands, and is only rough.", "Coordinates of k are in the reciprocal axes of the conventional cell.", "The remaining notes are on the crystal's structure and ground state.", "r²SCAN can give a metal moments that are too large, or that the real one lacks, and can choose the wrong order."], "caution": "The crystal's structure or ground state is in some doubt; see the notes after the results.", "structure": {"cell": {"a": 13.111, "b": 3.788, "c": 9.899, "beta": 128.48}, "sites": [["Rb", "2a", 0, 0, 0], ["Rb", "4i", 0.1843, 0, 0.7848], ["Cd", "4i", 0.3667, 0, 0.6323], ["O", "4i", 0.2279, 0, 0.3536], ["O", "4i", 0.4355, 0, 0.1484]], "relaxed_in": "r²SCAN", "starting_structure": "a calculated one from the Alexandria database"}, "values": {"band_gap_eV": 0.2, "gap_type": "indirect", "valence_top_at": "Γ", "conduction_bottom_at": "zone-boundary point k = (0.5, 0.5, −0.5)", "least_direct_gap_eV": 0.33, "least_direct_gap_at": "near k = (0.08, 0.11, 0.02)", "sizes_of_the_largest_moments_within_atomic_spheres_μB": {"O": 0.44}}, "ground_state": {"method": "r²SCAN", "program": "dft", "energy_above_hull_meV_per_atom": 101, "band_gap_eV": 0.0, "magnetic_order": "ferromagnetic", "kind_of_order_is_decided_in_this_method": false}, "notes_on_the_results": {"notes": ["Both edges belong to the minority spin.", "The remaining notes are on the crystal's structure and ground state.", "The magnetic order is undecided, since the lowest states are too close to rank with confidence.", "A distortion to a lower symmetry strains the crystal by up to 1.8% and shifts atoms by up to 0.04 Å, which is averaged out in the structure that is given.", "The crystal's carriers and moments are those of holes in its anions' p bands. A functional without exact exchange spreads such holes too far, and so can a hybrid on the same symmetric structure. A real crystal would probably trap them, on single anions or in bonds between two, and not be a magnetic metal."]}, "run_times": {"this_property": ["HSE06 single point with band energies, 4 runs (9 atoms, 84 k-points, spin-polarised): from 63 s (bands at 17 k-points) to 2.2 min (bands at 15 k-points) on 16 vCPUs (Intel Xeon), summing to 6.2 min."]}}